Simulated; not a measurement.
{"formula": "Ag2SO3", "space_group": "P2_1/c", "property": "surface energy and band edges", "of": {"face": "(1 0 2)", "termination": "O, with O at 0.92 Å and Ag4S2O2 at 1.59 Å beneath it as cut"}, "method": {"name": "r²SCAN on a slab", "program": "dft"}, "notes": ["The cut isn't flat, but goes round some atoms.", "The slab is bare and stoichiometric. A learned potential (PET-OMat) chose its cut and starting positions, from which r²SCAN relaxed it.", "The remaining notes are on the crystal's structure and ground state.", "r²SCAN puts Cu's and Ag's filled d levels too high, so such a compound's gap is typically 0.8 to 1.5 eV too narrow, and can close."], "caution": "Some of these results are doubtful; see the notes after them.", "structure": {"cell": {"a": 4.603, "b": 8.01, "c": 10.276, "beta": 111.88}, "sites": [["Ag", "4e", 0.069, 0.0217, 0.2027], ["Ag", "4e", 0.3652, 0.1129, 0.5641], ["S", "4e", 0.313, 0.7076, 0.6201], ["O", "4e", 0.1644, 0.6238, 0.1281], ["O", "4e", 0.3086, 0.6944, 0.4721], ["O", "4e", 0.3462, 0.2196, 0.784]], "relaxed_in": "r²SCAN", "starting_structure": "a measured one from the Crystallography Open Database", "slab": {"atoms": 96, "thickness_A": 10.9, "surface_cell": {"a": 8.01, "b": 16.15, "gamma": 90.0}}}, "values": {"surface_energy_J_per_m2": null, "ionisation_energy_eV": null, "electron_affinity_eV": null}, "ground_state": {"method": "r²SCAN", "program": "dft", "energy_above_hull_meV_per_atom": 97, "magnetic_order": "none"}, "notes_on_the_results": {"notes": ["More than 3.5 Å below the face, neighbouring atoms move 1.6 Å against each other as the slab relaxes, so it may no longer be a piece of this crystal. So its figures are unreliable, and none is given as a value.", "The cut breaks 15.5 Ag–O (2.41 to 2.76 Å) bonds per nm², besides 3.1 Ag–Ag (3.01 Å) contacts, for the two new faces together."], "on_the_method": {"known_error": "None applies, since it gives no value."}}, "run_times": {"this_property": ["The learned potential PET-OMat, first guess at the structure, which DFT may not use (24 atoms): 11 s on 4 vCPUs (Intel Xeon).", "The learned potential PET-OMat, screening and relaxations of candidate slabs, 3 runs (at most 128 atoms): from 2.1 min (1 face) to 14 min (15 faces) on 16 vCPUs, summing to 21 min.", "r²SCAN relaxation in a fixed cell, 5 runs (cell with vacuum): from 36 s (48 atoms, 8 k-points, 8 steps) to 2.2 min (96 atoms, 2 k-points, 19 steps) on 16 vCPUs (AMD EPYC), summing to 5.0 min.", "r²SCAN single point, 6 runs (cell with vacuum): from 12 s (48 atoms, 6 k-points) to 57 s (96 atoms, 6 k-points) on 16 vCPUs (AMD EPYC), summing to 2.9 min.", "r²SCAN single point, 4 runs: from 18 s (24 atoms, 45 k-points) to 39 s (48 atoms, 6 k-points, cell with vacuum) on 4 vCPUs (AMD EPYC), summing to 97 s.", "r²SCAN single point with band energies, 2 runs (72 atoms, 15 k-points, bands at 22 k-points, cell with vacuum): 80 to 90 s each on 16 vCPUs (AMD EPYC).", "r²SCAN single point with band energies, 2 runs (24 atoms, bands at 1 k-point): 17 s (24 k-points) and 20 s (45 k-points) on 4 vCPUs (AMD EPYC).", "HSE06 single point with band energies (24 atoms, 45 k-points, bands at 3 k-points): 46 s on 16 vCPUs (AMD EPYC).", "HSE06 single point, 2 runs (48 atoms, 6 k-points, cell with vacuum): 62 to 81 s each on 16 vCPUs (AMD EPYC).", "Together these used 9.6 vCPU-hours.", "These runs were for 3 cuts of its faces together."]}}